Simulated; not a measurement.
{"material": "amorphous SiO₂/largely crystalline HfO₂ with an oxide layer of 75% Ta and 25% Be", "family": "dipole layers between amorphous silica and largely crystalline hafnia", "design": {"dopant": "Ta", "codopant": "Be", "share": 25}, "added_cations_1e14_per_cm2": {"Be": 1.81, "Ta": 5.44}, "method": "Learned potentials made this structure. NEP89 quenched the two films, and PET-MAD relaxed them, and then, with every mass set to 25 u, melted the middle of the stack at 5000 K, held it at 3200 K for 4.5 ps, cooled it to 1400 K in 9 ps and then to 100 K, and relaxed it. r²SCAN at 500 eV (PAW, Γ point, dipole correction) then relaxed it for up to 12 steps, towards 0.12 eV/Å. Atoms tagged 0 stayed where the potentials put them, and those tagged 2 moved as one body. The undoped stacks' and crystalline oxides' values were calculated beforehand in the DFT code, with the same PAW files. A threshold shift is the vacuum step of a blank, which is the same stack with a layer of HfO₂, less this stack's.", "check_against_measurements": "This method missed its check: for six elements, differences between mean shifts were 0.32 V off, where 0.25 was allowed and predicting no change gives 0.44. That supports a large change's direction, and not its size. The other quantities are unchecked. No measured shift was compared for Be.", "limits": "There is no silicon channel, gate metal or fixed charge, and the layer was put at the interface by hand. The potentials have no explicit long-range electrostatics. PET-MAD's energies favour large dipoles more than r²SCAN's do, so it probably exaggerates differences between layers. The slab's free faces can set its gap. The melt's height is fixed by an assumed volume for each oxide, which the added thickness mostly repeats.", "note": "This is one small glass. Its step scatters from glass to glass by 0.6 to 1.2 V, depending on the layer, so only the mean of many is a prediction. A state's shares are as the DFT code divides it among the atoms, and another division would give other shares.", "zero_of_the_shifts": "The blank only adds HfO₂ to HfO₂, which should shift nothing, yet its vacuum step lies 0.26 ± 0.05 V from that of the stack with no layer, for an unknown cause. So the zero of these shifts is unsure by about that much, and those from the blank were mostly more negative than the measured ones. This layer's mean shift is negative from the blank and positive from the stack with no layer, so the calculation doesn't show which way it moves a threshold.", "threshold_shift_of_all_cells_V": {"mean": -0.051, "standard_error": 0.069, "cells": 128, "mean_from_the_stack_with_no_layer": 0.214}, "r2SCAN": {"vacuum_step_hafnia_less_silica_eV": -0.486, "slab_gap_eV": 2.965, "highest_filled_state_shares": {"O": 0.96, "Si": 0.0, "Hf": 0.04, "Ta": 0.0, "Be": 0.0}, "lowest_empty_state_shares": {"O": 0.34, "Si": 0.01, "Hf": 0.02, "Ta": 0.62, "Be": 0.01}, "threshold_shift_V": -1.442, "largest_force_left_eV_per_angstrom": 0.107, "dopants": {"Be": {"effective_coordination_number": 3.35, "oxygen_bond_angstrom": 1.605, "share_of_its_oxygens_on_Si": 0.33, "share_of_its_oxygens_on_Hf": 0.33}, "Ta": {"effective_coordination_number": 4.65, "oxygen_bond_angstrom": 1.916, "share_of_its_oxygens_on_Si": 0.21, "share_of_its_oxygens_on_Hf": 0.5}}, "Si_O_Si_bridges": 42, "oxygens_on_one_Si": 12, "O_O_bonds": 0}, "structure_from_the_learned_potentials": {"cell_angstrom": [10.5, 10.5, 29.0], "elements": "O O O O Si O O Si Si Si O O Si O O O O Si Si O O O O O Si Si O Si O O O O O Si Si Si O Si Si Si Si O O O O O O Si O O O O O O O O O O Si Si Si O O Si O O Si O O O Si O O O O O Hf O O Hf O O O O Hf O O O O O O O Hf O Hf O Hf O O Hf O O Hf Hf Hf Hf O Hf Hf O O Hf O O Hf O O O O O O Hf Hf O Hf O O O O O Hf Hf Hf O O Hf O Hf O O Hf O O O Ta O O Ta O Ta O O O Ta O Ta O O O O O O Be O Ta O O Be O", "tags": "1011010000011000100100010110010101111111100011011001010111101110100100012111122221221221111122111222111211122112121221212111211212122222122112221111111111111111111111111", "positions_angstrom": [[2.954, 7.24, 9.52], [8.428, 9.501, 7.27], [1.206, 2.413, 9.52], [0.211, 6.142, 12.717], [6.46, 1.243, 5.794], [8.694, 4.312, 13.458], [7.334, 5.438, 5.51], [0.918, 10.482, 6.308], [5.293, 10.36, 8.038], [8.407, 6.592, 5.969], [3.147, 2.494, 5.877], [9.291, 4.761, 10.981], [6.254, 9.039, 10.402], [2.041, 4.934, 5.847], [6.105, 4.55, 7.76], [6.341, 0.931, 7.386], [5.385, 10.238, 9.67], [0.314, 2.493, 8.12], [7.405, 8.448, 7.966], [1.936, 9.913, 9.962], [0.814, 1.424, 7.03], [8.409, 8.034, 5.138], [5.873, 8.886, 7.577], [4.66, 5.241, 9.96], [0.693, 5.272, 6.714], [9.619, 7.562, 19.086], [3.534, 9.415, 12.307], [3.574, 0.929, 5.922], [9.287, 2.164, 8.514], [5.32, 2.769, 9.584], [3.861, 0.274, 7.397], [7.755, 6.515, 14.864], [2.281, 0.068, 5.41], [0.612, 9.445, 9.118], [3.87, 7.94, 13.106], [0.309, 4.984, 11.564], [4.588, 2.74, 14.257], [1.424, 6.748, 9.384], [9.045, 1.232, 9.844], [8.043, 4.642, 12.029], [2.064, 9.882, 11.602], [7.872, 6.982, 7.461], [10.147, 10.115, 5.359], [5.003, 0.852, 5.124], [6.87, 9.171, 11.899], [0.332, 7.922, 9.609], [0.218, 3.897, 7.379], [6.277, 2.269, 10.813], [1.845, 1.018, 11.896], [9.927, 5.966, 5.944], [1.153, 6.205, 7.942], [5.358, 7.718, 10.357], [7.592, 0.254, 5.133], [1.037, 8.814, 12.167], [3.555, 4.084, 7.887], [7.48, 1.295, 10.247], [3.702, 6.73, 12.02], [6.949, 3.596, 11.49], [0.91, 2.161, 11.139], [6.264, 4.364, 6.128], [4.15, 6.685, 10.456], [9.806, 10.329, 9.498], [1.254, 5.542, 10.411], [4.898, 4.13, 8.801], [9.841, 1.736, 11.174], [6.743, 2.852, 5.679], [3.355, 4.049, 6.262], [0.996, 3.559, 11.975], [0.94, 9.397, 7.512], [4.732, 4.597, 5.573], [8.635, 9.6, 5.661], [7.571, 8.658, 9.542], [4.508, 9.568, 22.061], [10.467, 6.184, 19.313], [7.226, 4.352, 18.162], [0.73, 3.544, 18.409], [1.988, 3.835, 16.655], [7.277, 0.822, 23.821], [1.979, 9.566, 21.855], [0.737, 2.568, 23.443], [7.276, 7.824, 23.832], [5.431, 7.924, 13.655], [7.276, 4.317, 23.827], [4.833, 4.322, 23.869], [9.802, 5.431, 14.694], [4.833, 7.816, 23.872], [4.512, 2.57, 22.056], [2.8, 4.295, 20.191], [5.668, 8.312, 19.464], [5.288, 3.074, 19.166], [8.573, 4.126, 20.284], [2.953, 2.246, 18.021], [5.982, 2.569, 23.45], [9.755, 9.568, 22.064], [9.617, 0.569, 18.335], [9.198, 8.201, 13.171], [7.302, 2.636, 19.725], [4.834, 0.821, 23.872], [7.228, 6.077, 21.872], [5.98, 9.568, 23.453], [8.001, 9.775, 18.025], [2.744, 7.955, 19.983], [7.075, 9.552, 19.858], [0.731, 6.069, 23.446], [1.837, 2.502, 19.764], [1.988, 9.733, 19.273], [0.654, 0.842, 19.713], [3.393, 7.818, 22.341], [5.976, 6.069, 23.453], [5.849, 6.504, 16.936], [6.33, 0.524, 14.539], [8.64, 7.82, 22.354], [1.126, 0.09, 17.377], [7.226, 9.57, 21.868], [5.244, 4.711, 17.895], [4.51, 6.07, 22.053], [10.089, 4.322, 23.874], [8.453, 0.76, 20.169], [2.03, 7.822, 23.819], [5.941, 0.771, 19.831], [9.756, 6.072, 22.06], [9.305, 4.457, 18.35], [4.523, 7.996, 17.926], [3.193, 0.904, 20.166], [3.396, 4.32, 22.338], [7.37, 6.198, 12.16], [8.853, 2.413, 18.368], [1.983, 2.571, 21.855], [5.884, 1.172, 17.161], [2.03, 4.315, 23.812], [2.159, 6.058, 19.514], [3.398, 0.819, 22.338], [8.644, 4.321, 22.353], [10.09, 0.82, 23.872], [9.759, 2.572, 22.06], [0.735, 9.566, 23.445], [9.494, 4.618, 16.401], [8.647, 0.82, 22.35], [2.03, 0.816, 23.809], [8.522, 7.984, 20.192], [1.786, 6.991, 15.835], [1.98, 6.075, 21.859], [10.087, 7.817, 23.876], [7.232, 2.574, 21.866], [7.312, 7.77, 13.145], [6.024, 8.904, 16.652], [4.13, 6.119, 18.768], [7.19, 0.099, 16.196], [8.835, 0.872, 16.331], [7.393, 7.481, 16.444], [1.232, 2.268, 15.533], [3.853, 10.006, 18.243], [1.832, 5.715, 17.506], [4.735, 1.129, 13.701], [1.321, 5.079, 15.104], [1.523, 0.458, 15.568], [0.091, 8.837, 18.882], [2.912, 7.655, 14.357], [3.241, 0.305, 14.752], [10.383, 7.386, 15.345], [3.934, 4.172, 16.572], [8.689, 7.074, 17.768], [9.715, 8.75, 14.66], [0.264, 9.937, 14.728], [4.571, 1.269, 18.564], [5.384, 1.467, 11.906], [2.608, 8.17, 17.211], [0.07, 7.736, 12.518], [8.084, 8.967, 15.245]]}, "structure_after_r2SCAN": {"cell_angstrom": [10.5, 10.5, 29.0], "elements": "O O O O Si O O Si Si Si O O Si O O O O Si Si O O O O O Si Si O Si O O O O O Si Si Si O Si Si Si Si O O O O O O Si O O O O O O O O O O Si Si Si O O Si O O Si O O O Si O O O O O Hf O O Hf O O O O Hf O O O O O O O Hf O Hf O Hf O O Hf O O Hf Hf Hf Hf O Hf Hf O O Hf O O Hf O O O O O O Hf Hf O Hf O O O O O Hf Hf Hf O O Hf O Hf O O Hf O O O Ta O O Ta O Ta O O O Ta O Ta O O O O O O Be O Ta O O Be O", "tags": "1011010000011000100100010110010101111111100011011001010111101110100100012111122221221221111122111222111211122112121221212111211212122222122112221111111111111111111111111", "positions_angstrom": [[2.89, 7.254, 9.528], [8.428, 9.501, 7.27], [1.191, 2.462, 9.53], [0.012, 6.268, 12.666], [6.46, 1.243, 5.794], [8.49, 4.443, 13.46], [7.334, 5.438, 5.51], [0.918, 10.482, 6.308], [5.293, 10.36, 8.038], [8.407, 6.592, 5.969], [3.147, 2.494, 5.877], [9.165, 4.795, 10.978], [6.179, 9.048, 10.376], [2.041, 4.934, 5.847], [6.105, 4.55, 7.76], [6.341, 0.931, 7.386], [5.334, 10.253, 9.656], [0.314, 2.493, 8.12], [7.405, 8.448, 7.966], [1.833, 9.96, 9.987], [0.814, 1.424, 7.03], [8.409, 8.034, 5.138], [5.873, 8.886, 7.577], [4.611, 5.246, 9.958], [0.693, 5.272, 6.714], [9.177, 7.882, 19.044], [3.382, 9.472, 12.324], [3.574, 0.929, 5.922], [9.287, 2.164, 8.514], [5.291, 2.756, 9.541], [3.861, 0.274, 7.397], [7.461, 6.737, 14.823], [2.281, 0.068, 5.41], [0.546, 9.461, 9.108], [3.71, 7.988, 13.107], [0.171, 5.063, 11.572], [4.008, 2.921, 13.942], [1.362, 6.763, 9.386], [9.002, 1.245, 9.843], [7.894, 4.705, 11.999], [1.929, 9.952, 11.622], [7.872, 6.982, 7.461], [10.147, 10.115, 5.359], [5.003, 0.852, 5.124], [6.7, 9.274, 11.88], [0.267, 7.937, 9.587], [0.218, 3.897, 7.379], [6.199, 2.27, 10.811], [1.835, 1.115, 11.907], [9.927, 5.966, 5.944], [1.153, 6.205, 7.942], [5.295, 7.719, 10.336], [7.592, 0.254, 5.133], [0.848, 8.951, 12.198], [3.555, 4.084, 7.887], [7.441, 1.328, 10.263], [3.597, 6.78, 12.009], [6.833, 3.623, 11.478], [0.861, 2.246, 11.143], [6.264, 4.364, 6.128], [4.085, 6.69, 10.459], [9.731, 10.328, 9.476], [1.144, 5.574, 10.417], [4.898, 4.13, 8.801], [9.823, 1.734, 11.162], [6.743, 2.852, 5.679], [3.355, 4.049, 6.262], [0.871, 3.637, 11.988], [0.94, 9.397, 7.512], [4.732, 4.597, 5.573], [8.635, 9.6, 5.661], [7.52, 8.652, 9.551], [4.004, 9.909, 22.011], [10.034, 6.512, 19.275], [6.795, 4.658, 18.097], [0.278, 3.839, 18.377], [1.583, 4.083, 16.642], [6.772, 1.162, 23.771], [1.475, 9.907, 21.805], [0.232, 2.909, 23.393], [6.772, 8.165, 23.782], [5.257, 8.002, 13.66], [6.772, 4.658, 23.777], [4.329, 4.663, 23.819], [9.488, 5.672, 14.679], [4.329, 8.157, 23.822], [4.008, 2.911, 22.006], [2.354, 4.626, 20.135], [5.214, 8.687, 19.381], [4.838, 3.394, 19.095], [8.098, 4.462, 20.23], [2.507, 2.556, 17.972], [5.477, 2.91, 23.4], [9.251, 9.908, 22.014], [9.17, 0.896, 18.262], [8.966, 8.306, 13.139], [6.849, 2.963, 19.666], [4.33, 1.161, 23.822], [6.724, 6.418, 21.822], [5.476, 9.909, 23.403], [7.557, 10.105, 17.962], [2.276, 8.285, 19.951], [6.64, 9.891, 19.805], [0.227, 6.41, 23.396], [1.386, 2.821, 19.724], [1.531, 10.055, 19.244], [0.199, 1.17, 19.646], [2.889, 8.159, 22.291], [5.472, 6.41, 23.403], [5.444, 6.803, 16.849], [5.814, 0.809, 14.51], [8.136, 8.161, 22.304], [0.678, 0.378, 17.322], [6.722, 9.911, 21.818], [4.818, 5.04, 17.845], [4.006, 6.411, 22.003], [9.585, 4.663, 23.824], [7.983, 1.093, 20.11], [1.526, 8.162, 23.769], [5.468, 1.09, 19.801], [9.252, 6.413, 22.01], [8.87, 4.771, 18.322], [4.12, 8.329, 17.833], [2.738, 1.234, 20.114], [2.892, 4.66, 22.288], [7.195, 6.252, 12.084], [8.412, 2.736, 18.321], [1.479, 2.912, 21.805], [5.468, 1.434, 17.135], [1.526, 4.656, 23.762], [1.728, 6.389, 19.465], [2.894, 1.16, 22.288], [8.14, 4.661, 22.303], [9.586, 1.161, 23.822], [9.255, 2.913, 22.01], [0.231, 9.907, 23.395], [9.11, 4.922, 16.379], [8.143, 1.16, 22.3], [1.526, 1.157, 23.759], [8.062, 8.308, 20.133], [1.478, 7.208, 15.783], [1.476, 6.416, 21.809], [9.583, 8.158, 23.826], [6.728, 2.915, 21.816], [7.103, 7.822, 13.071], [5.629, 9.19, 16.547], [3.701, 6.467, 18.691], [6.762, 0.39, 16.111], [8.39, 1.203, 16.257], [6.997, 7.766, 16.363], [0.827, 2.543, 15.48], [3.386, 10.32, 18.182], [1.41, 5.981, 17.464], [4.253, 1.28, 13.532], [0.967, 5.308, 15.068], [1.095, 0.729, 15.516], [-0.361, 9.16, 18.84], [2.725, 7.729, 14.332], [2.8, 0.5, 14.701], [10.107, 7.659, 15.282], [3.529, 4.473, 16.517], [8.257, 7.388, 17.72], [9.379, 8.998, 14.614], [-0.16, 10.242, 14.632], [4.135, 1.568, 18.516], [5.232, 1.502, 11.847], [2.205, 8.444, 17.135], [-0.128, 7.86, 12.525], [7.735, 9.229, 15.188]]}, "run_times": ["melt and quench of 2 cells with the learned potential PET-MAD, 64 runs (169 atoms): 2,091 to 5,476 s each on 4 vCPUs (AMD EPYC, Intel Xeon).", "r²SCAN relaxation, 128 runs (169 atoms): 141 to 1,250 s each on 16 vCPUs (AMD EPYC, Intel Xeon).", "HSE06 single point, 4 runs (169 atoms): 439 to 1,078 s each on 16 vCPUs (AMD EPYC, Intel Xeon)."]}